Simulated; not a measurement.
{"formula": "NbNi15Sn4", "space_group": "P4/mmm", "property": "orbital make-up of the electronic states", "method": {"name": "r²SCAN, with Löwdin's projections of the states", "program": "our DFT code", "known_error": "In our tests on 61 crystals, our DFT code and VASP agreed within 0.05 eV on a centre and 1 point on a share nine times in ten, but another choice of orbitals often changes a share by 10 to 60% of itself, and typically moves a centre by 0.1 eV, or by 0.3 for an early metal's d and 0.7 for a metal's p."}, "notes": ["Our DFT code projects the states on free atoms' orbitals, made orthogonal by Löwdin's method, and our own script averages over energy, so counts and shares are approximate.", "A shell's centre is the mean energy of the middle 80% of its filled states, over all its element's atoms, and its marks are the means around their 10% and 90% points. Its count includes its share of the bonds, so a formally empty shell has one too.", "Energies are from the Fermi level, and states are counted down to −12 eV, or −17 for Nb 4d, Sn 5s and Sn 5p. A shell may have gaps between its marks, so its centre is a mean and needn't be a level. Weight in a distant band can pull a mark far out, and the centre too.", "Densities of states are of both spins, and are converged to about 5%, except beside narrow peaks and in dips. Those at the Fermi level are averaged over about 0.1 eV, so beside a steep edge they take in its tail.", "The rest of the states lies in shells that aren't named, such as most elements' outer s, or in no orbital, as between the atoms. Most metals' empty p shells aren't projected on, so their neighbours' counts and shares take in part of that weight.", "These states are calculated without spin–orbit coupling, which would split Sn 5p."], "structure": {"cell": {"a": 3.682, "c": 18.344}, "sites": [["Nb", "1a", 0, 0, 0], ["Ni", "1c", 0.5, 0.5, 0], ["Ni", "2e", 0, 0.5, 0.5], ["Ni", "2h", 0.5, 0.5, 0.197], ["Ni", "2h", 0.5, 0.5, 0.3987], ["Ni", "4i", 0, 0.5, 0.0956], ["Ni", "4i", 0, 0.5, 0.2985], ["Sn", "2g", 0, 0, 0.1993], ["Sn", "2g", 0, 0, 0.3999]], "relaxed_in": "r²SCAN", "starting_structure": "a calculated one from the Alexandria database"}, "values": {"filled_shells": {"Nb 4d": {"electrons_per_atom": 4.3, "centre_eV": -3.71, "lower_mark_eV": -5.4, "upper_mark_eV": -1.6}, "Ni 3d": {"electrons_per_atom": 8.9, "centre_eV": -2.02, "lower_mark_eV": -3.8, "upper_mark_eV": -0.8}, "Sn 5s": {"electrons_per_atom": 1.5, "centre_eV": -8.72, "lower_mark_eV": -10.8, "upper_mark_eV": -3.2}, "Sn 5p": {"electrons_per_atom": 3.0, "centre_eV": -4.7, "lower_mark_eV": -7.4, "upper_mark_eV": -2.1}}, "states_at_the_fermi_level_per_eV_per_atom": 0.2, "mean_states_per_eV_per_atom_in_ranges_from_the_fermi_level": {"−1.5 to 0 eV": 1.77, "−0.3 to 0 eV": 0.39, "0 to 0.3 eV": 0.35, "0 to 1.5 eV": 0.55}, "shares_at_the_fermi_level_percent": {"Ni 3d": 77, "Sn 5p": 15, "Nb 4d": 3, "the rest": 5}, "states_at_the_fermi_level_per_eV_per_atom_of_its_element": {"Nb 4d": 0.12, "Ni 3d": 0.21, "Sn 5s": 0.002, "Sn 5p": 0.15}}, "ground_state": {"method": "r²SCAN", "program": "our DFT code", "energy_above_hull_meV_per_atom": 0, "magnetic_order": "none"}, "notes_on_the_results": {"notes": ["Within 1.5 eV of the Fermi level the density of states, per eV and atom and averaged over about 0.1 eV, is highest (3.40) at −1.30 eV. It stays above half of that from −1.68 to −0.78 eV, which reaches beyond those 1.5 eV. Within 1.5 eV of the Fermi level it is lowest (0.20) at the Fermi level."]}, "run_times": {"this_property": ["Our DFT code, r²SCAN single point with density of states (20 atoms, 300 k-points, 1,296-point k-mesh for the density of states): 47 s on 16 vCPUs (AMD EPYC)."]}}